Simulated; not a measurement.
{"material": "amorphous Hf₈₂Mg₁₃La₅ oxide", "family": "amorphous high-κ oxides", "design": {"base": "Hf", "second": "La", "second_percent": 5, "third": "Mg", "third_percent": 13, "fourth": null, "fourth_percent": 0, "nitrogen": 0}, "nominal_atomic_percent": {"Hf": 28.82, "La": 1.76, "Mg": 4.57, "O": 64.85}, "method": "One cell of this glass, which learned potentials quenched from the melt and DFT then relaxed. One cell's values scatter about the glass's. Springs kept the hot anions from pairing. So fast a quench leaves more disorder than a real glass has, and the composition may really crystallise or unmix. VASP then calculated the cells in r²SCAN+rVV10 at one k-point, without spin. A cell counts as relaxed if no force is over 0.15 eV/Å. A learned potential proposes how the ions follow a strain or a field, and directions in which it slides are pinned. That can leave one cell's modulus a fifth too high. The moduli are Voigt's averages, an upper bound. Neighbours are counted within 1.32 times the cation's usual distance to its three nearest anions, and their means are over the cations. The mean bond length averages each kind of bond's median. The formation energy is from the elements' crystals and molecules, whose runs had their own cutoff and k-meshes, with no correction. The electrons' responses are plain r²SCAN's. The spectrum is of independent electrons on a finer mesh, with the empty bands raised by HSE06's shift. Tauc's line is fitted where α is 30,000 to 200,000 per cm, and no gap is given where it ends well below the cells' lowest transitions. The index is at 633 nm, from ε∞ in a finite field, with that spectrum's dispersion.", "check_against_measurements": {"summary": "Against measurements on dense films and bulk glasses of oxides and oxynitrides, this method's mean error, and its root-mean-square error in a change, were: density 1% low and 5% (45 cases); Young's modulus 18% low and 21% (29 cases); index 1% high and 3% (34 cases); dielectric constant κ 3% low and 37% (76 cases); Tauc gap 13% low and 23% (31 cases, and 1 with no value). Over amorphous materials of all sorts, they were 1% high and 2% for 50 bond lengths, and 1% high and 13% for 53 coordination numbers. No formation energy or thermal conductivity was compared.", "properties": {"density": {"bar": "met", "least_change_taken_as_resolved": "12%"}, "Young's modulus": {"bar": "missed, with an error in a change of 21% (23% among films), against a bar of 11% and 64% for predicting no change", "least_change_taken_as_resolved": "26%"}, "refractive index": {"bar": "missed, with an error in a change of 4.1% among films, against a bar of 3.5% and 19% for predicting no change", "least_change_taken_as_resolved": "7%"}, "dielectric constant κ": {"bar": "missed, with an error in a change of 37% (45% among films), against a bar of 15% and 90% for predicting no change", "least_change_taken_as_resolved": "57%"}, "Tauc gap": {"bar": "missed, with an error in a change of 23%, against a bar of 9% and 39% for predicting no change", "least_change_taken_as_resolved": "26%"}, "mean bond length": {"bar": "missed, with an error in a change of 2.7% among films, against a bar of 2% and 22% for predicting no change", "least_change_taken_as_resolved": "4%"}, "mean coordination number": {"bar": "missed, with an error in a change of 13% (15% among films), against a bar of 10% and 69% for predicting no change", "least_change_taken_as_resolved": "17%"}}}, "atoms_in_the_cell": {"Hf": 29, "La": 2, "Mg": 4, "O": 65}, "density_g_per_cm3": 8.904, "youngs_modulus_gpa": 125.984, "mean_coordination": 6.229, "mean_bond_length_angstrom": 2.129, "formation_energy_ev_per_atom": -3.693, "static_dielectric_constant": 21.123, "refractive_index": 2.069, "tauc_gap_ev": 5.774, "bulk_modulus_gpa": 91.764, "shear_modulus_gpa": 49.554, "electronic_dielectric_constant": 4.16, "hse06_gap_between_levels_at_gamma_ev": 5.527, "failures": [], "structure_from_the_learned_potential": {"cubic_cell_side_angstrom": 10.746, "positions_angstrom": {"Hf": [[6.923, 8.638, 7.846], [3.017, 5.746, 6.407], [9.985, 0.267, 8.192], [5.382, 7.874, 4.976], [0.661, 5.229, 8.601], [0.438, 7.763, 6.683], [8.995, 8.269, 3.731], [9.958, 2.714, 5.798], [4.487, 9.09, 10.049], [5.978, 6.919, 2.075], [6.091, 5.671, 8.774], [7.657, 8.887, 0.253], [1.927, 0.391, 10.16], [5.767, 4.071, 5.987], [7.839, 3.572, 3.522], [2.504, 2.303, 7.134], [0.639, 5.581, 3.564], [7.86, 0.153, 5.573], [1.658, 2.253, 3.368], [8.654, 3.594, 8.724], [6.084, 0.613, 1.339], [4.509, 1.091, 4.645], [2.131, 6.17, 0.745], [9.476, 5.835, 0.915], [4.214, 4.226, 3.284], [10.182, 10.487, 1.51], [6.801, 3.642, 0.562], [3.576, 3.4, 10.519], [3.352, 9.46, 6.893]], "La": [[5.99, 1.282, 8.464], [3.049, 9.276, 2.463]], "Mg": [[10.231, 8.065, 9.572], [8.669, 5.917, 6.37], [0.709, 10.532, 4.848], [0.168, 2.955, 0.682]], "O": [[2.019, 2.21, 0.349], [8.397, 2.043, 4.716], [1.08, 2.107, 5.347], [8.368, 8.48, 9.215], [6.01, 4.863, 2.251], [7.043, 6.666, 7.218], [4.085, 7.543, 6.513], [2.177, 4.248, 3.837], [5.232, 2.22, 0.343], [4.644, 5.517, 4.941], [1.812, 4.227, 7.204], [9.064, 2.014, 7.574], [1.623, 9.186, 5.904], [3.406, 0.652, 6.422], [4.604, 5.063, 7.528], [6.867, 8.986, 5.856], [7.082, 2.243, 2.074], [6.817, 3.797, 7.727], [3.427, 4.715, 1.46], [0.079, 1.659, 2.242], [9.998, 4.055, 4.217], [5.156, 9.671, 8.011], [3.93, 3.025, 5.772], [9.699, 6.564, 2.772], [8.072, 10.606, 1.252], [1.128, 1.197, 8.18], [4.437, 7.476, 3.226], [8.582, 4.189, 1.619], [1.726, 6.976, 2.522], [7.939, 10.48, 7.673], [8.1, 10.015, 3.864], [9.654, 8.641, 0.738], [7.495, 4.787, 5.132], [10.435, 0.545, 10.219], [10.051, 6.635, 7.986], [7.651, 2.364, 9.956], [5.197, 0.153, 3.003], [10.317, 3.94, 9.82], [2.299, 4.834, 9.843], [9.942, 0.324, 5.991], [4.37, 9.601, 5.006], [1.33, 6.377, 5.32], [5.833, 7.566, 9.416], [5.823, 3.092, 4.168], [1.904, 6.798, 7.802], [3.369, 7.677, 0.309], [7.819, 5.099, 9.914], [0.323, 6.51, 10.415], [2.316, 0.416, 3.818], [3.68, 2.276, 8.779], [3.658, 2.338, 3.017], [9.528, 7.536, 5.471], [6.289, 10.359, 10.137], [5.751, 8.756, 1.178], [0.507, 4.752, 1.602], [7.706, 6.953, 1.003], [5.27, 4.622, 10.277], [10.61, 9.507, 3.301], [6.108, 1.148, 5.981], [3.813, 10.621, 0.45], [7.033, 7.395, 3.66], [0.054, 9.211, 8.112], [9.79, 4.347, 7.08], [1.33, 9.998, 0.924], [2.811, 9.702, 8.925]]}}, "structure_relaxed_by_dft": {"cubic_cell_side_angstrom": 10.712, "positions_angstrom": {"Hf": [[6.898, 8.616, 7.81], [3.02, 5.703, 6.396], [9.913, 0.25, 8.179], [5.358, 7.82, 4.934], [0.66, 5.227, 8.579], [0.435, 7.732, 6.636], [8.961, 8.218, 3.653], [9.926, 2.705, 5.775], [4.459, 9.071, 10.014], [5.931, 6.895, 2.003], [6.079, 5.657, 8.782], [7.642, 8.851, 0.226], [1.934, 0.451, 10.108], [5.766, 4.053, 6.0], [7.796, 3.563, 3.499], [2.466, 2.279, 7.1], [0.619, 5.572, 3.548], [7.833, 0.16, 5.53], [1.671, 2.268, 3.312], [8.637, 3.566, 8.704], [6.046, 0.572, 1.321], [4.486, 1.088, 4.615], [2.128, 6.144, 0.747], [9.439, 5.759, 0.841], [4.221, 4.242, 3.298], [10.14, 10.466, 1.502], [6.787, 3.594, 0.568], [3.556, 3.385, 10.524], [3.332, 9.418, 6.862]], "La": [[5.939, 1.268, 8.431], [2.975, 9.218, 2.481]], "Mg": [[10.238, 8.071, 9.544], [8.654, 5.909, 6.352], [0.695, 10.512, 4.808], [0.108, 2.933, 0.718]], "O": [[2.004, 2.225, 0.477], [8.366, 2.041, 4.696], [1.09, 2.121, 5.317], [8.39, 8.517, 9.15], [6.051, 4.827, 2.269], [7.022, 6.631, 7.211], [4.073, 7.509, 6.5], [2.182, 4.248, 3.832], [5.223, 2.198, 0.305], [4.656, 5.516, 4.955], [1.805, 4.205, 7.207], [9.014, 2.002, 7.532], [1.607, 9.167, 5.863], [3.424, 0.653, 6.421], [4.594, 5.043, 7.546], [6.844, 8.941, 5.819], [7.029, 2.209, 2.083], [6.798, 3.794, 7.755], [3.446, 4.726, 1.473], [0.034, 1.643, 2.275], [9.963, 4.06, 4.211], [5.123, 9.626, 7.975], [3.912, 3.048, 5.784], [9.659, 6.514, 2.714], [8.046, 10.575, 1.224], [1.079, 1.207, 8.144], [4.399, 7.387, 3.19], [8.596, 4.105, 1.601], [1.703, 6.979, 2.507], [7.877, 10.467, 7.626], [8.097, 9.982, 3.822], [9.628, 8.612, 0.737], [7.486, 4.765, 5.148], [10.4, 0.598, 10.193], [10.008, 6.634, 7.954], [7.653, 2.32, 9.927], [5.183, 0.143, 3.008], [10.256, 3.997, 9.859], [2.3, 4.809, 9.816], [9.906, 0.33, 5.968], [4.336, 9.547, 4.974], [1.347, 6.356, 5.299], [5.87, 7.566, 9.431], [5.802, 3.091, 4.175], [1.895, 6.776, 7.775], [3.403, 7.631, 0.32], [7.807, 5.075, 9.909], [0.342, 6.51, 10.378], [2.325, 0.44, 3.807], [3.556, 2.185, 8.83], [3.679, 2.354, 3.008], [9.508, 7.506, 5.403], [6.278, 10.31, 10.073], [5.75, 8.772, 1.19], [0.539, 4.727, 1.6], [7.687, 6.914, 0.977], [5.254, 4.619, 10.289], [10.603, 9.461, 3.268], [6.089, 1.169, 5.96], [3.823, 10.606, 0.448], [6.988, 7.378, 3.597], [0.072, 9.197, 8.06], [9.787, 4.332, 7.092], [1.326, 9.994, 0.886], [2.783, 9.681, 8.9]]}}, "run_times": ["melt and quench on the learned potential PET-MAD-S 1.6 (with VASP's single points, to correct its pressure), 6 runs (100 to 102 atoms): 4,828 to 8,578 s each on 4 vCPUs (AMD EPYC).", "r²SCAN+rVV10 relaxation in VASP, 6 runs (100 to 102 atoms): 298 to 1,239 s each on 16 vCPUs (AMD EPYC, Intel Xeon).", "r²SCAN response to a field in VASP, 4 runs (100 to 102 atoms): 952 to 3,090 s each on 16 vCPUs (AMD EPYC, Intel Xeon).", "r²SCAN+rVV10 force constants in VASP, 4 runs (100 to 102 atoms): 606 to 1,863 s each on 16 vCPUs (AMD EPYC, Intel Xeon).", "r²SCAN+rVV10 elastic constants in VASP, 6 runs (100 to 102 atoms): 975 to 2,040 s each on 16 vCPUs (AMD EPYC, Intel Xeon).", "HSE06 levels in VASP, 4 runs (100 to 102 atoms): 390 to 455 s each on 16 vCPUs (AMD EPYC).", "r²SCAN optical spectrum in VASP, 4 runs (100 to 102 atoms): 601 to 1,026 s each on 16 vCPUs (AMD EPYC, Intel Xeon)."]}